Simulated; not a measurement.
{"formula": "EuMgF4", "space_group": "Cmcm", "property": "lattice thermal conductivity", "of": {"temperature_K": 300}, "method": {"name": "harmonic phonons by finite displacements in r²SCAN", "program": "Our DFT code for the forces and phonopy 4.13 for the interpolation, with our own scripts for the force constants and sums", "known_error": "In our tests of r²SCAN, 11 of 136 crystals with a measured structure had an imaginary mode, and in 7 crystals whose lowest mode was at 20i to 73i cm⁻¹, VASP's lay within 9 cm⁻¹ of it."}, "notes": ["The remaining notes are on the crystal's structure and ground state.", "A real form can lie above another if it is made at high pressure or temperature. DFT can also misrank two forms, as r²SCAN puts rutile above anatase, and hcp Co above bcc.", "r²SCAN can make the volume of a compound of divalent Eu 5% too small.", "r²SCAN puts europium's filled 4f states too high, so the real gap may be much wider than r²SCAN's.", "r²SCAN can choose the wrong magnetic order, or give one to a crystal that really has none."], "caution": "Some of these results are doubtful; see the notes after them.", "structure": {"cell": {"a": 4.04, "b": 14.453, "c": 5.515}, "sites": [["Eu", "4c", 0, 0.3396, 0.25], ["Mg", "4c", 0, 0.0911, 0.25], ["F", "4a", 0, 0, 0], ["F", "4c", 0, 0.5991, 0.25], ["F", "8f", 0, 0.1886, 0.0022]], "relaxed_in": "r²SCAN", "starting_structure": "a calculated one from the Materials Project"}, "values": {"conductivity_W_per_m_K": null}, "ground_state": {"method": "r²SCAN", "program": "our DFT code", "energy_above_hull_meV_per_atom": 54, "magnetic_order": "ferromagnetic", "kind_of_order_is_decided_in_this_method": false}, "notes_on_the_results": {"notes": ["No conductivity was calculated, since the Boltzmann equation needs every phonon to be real.", "There are imaginary modes at 4 of the 6 wavevectors that were calculated. The lowest calculated mode is 111i cm⁻¹ at Γ. It has 92% of its kinetic energy on F. F moves furthest. So the crystal would distort at 0 K, unless zero-point motion prevents it. Heat can make such a structure stable, which harmonic phonons can't show.", "The remaining notes are on the crystal's structure and ground state.", "Another structure of this formula, one built by analogy in space group Cmc2_1, lies 35 meV per atom below the crystal.", "The magnetic order is undecided, since the lowest states are too close to rank with confidence.", "The gap depends on the order: in r²SCAN and on the same k-points, another state, with opposed spins and no net moment, has a gap that is 0.21 eV wider."]}, "run_times": {"this_property": ["Our DFT code, r²SCAN single point, 56 runs (spin-polarised): from 15 s (12 atoms, 384 k-points) to 2.3 min (24 atoms, 192 k-points) on 16 vCPUs (AMD EPYC), summing to 76 min.", "Our DFT code, PBEsol+U single point, 2 runs (12 atoms, spin-polarised): 11 s (72 k-points) and 18 s (216 k-points) on 4 vCPUs (AMD EPYC).", "Our DFT code, PBEsol+U relaxation (12 atoms, 72 k-points, spin-polarised, 7 steps): 25 s on 4 vCPUs (AMD EPYC).", "Our DFT code, PBEsol+U single point with band energies (12 atoms, 216 k-points, bands at 84 k-points, spin-polarised): 15 s on 16 vCPUs (AMD EPYC).", "Our DFT code, PBEsol+U single point with band energies (12 atoms, 216 k-points, bands at 15 k-points, spin-polarised): 18 s on 4 vCPUs (AMD EPYC).", "Our DFT code, PBEsol+U DFPT permittivity and Born charges with their ground state (12 atoms, 48 k-points, further k-points of its own for the field's response, spin-polarised): 17 s on 16 vCPUs (AMD EPYC).", "phonopy, phonon spectrum and thermal properties from given force constants (12 atoms): 3 s on 4 vCPUs (AMD EPYC).", "phonopy, phonon density of states from given force constants (12 atoms): 4 s on 4 vCPUs (AMD EPYC).", "Together these used 20 vCPU-hours."]}}